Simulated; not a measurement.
{"formula": "C2H3K2O5P", "space_group": "P2_1/c", "property": "electric field gradients and quadrupole couplings", "method": {"name": "r²SCAN+rVV10", "program": "dft", "known_error": "In our tests on 74 crystals, 83 quadrupole couplings of various elements lay typically 10% from the measured ones, and within 25% four times in five, though small ones can be far off."}, "notes": ["The gradients are for atoms at rest. Vzz is the tensor's principal value of largest size. A coupling is the size of eQVzz/h, for the isotope's tabulated quadrupole moment Q (Stone, IAEA, INDC(NDS)-0833, 2021). A site's number counts its element's sites in the structure's order.", "Our tests had no ²H. Where water or a CH₃, NH₃ or NH₄ group turns, a measured coupling is an average, and can be far smaller.", "The remaining notes are on the crystal's structure and ground state.", "The gap in r²SCAN+rVV10 is typically 20 to 30% too narrow, by our tests."], "caution": "Some of these results are doubtful; see the notes after them.", "values": {"sites": {"K1": {"Vzz_1e21_V_per_m2": 0.69, "asymmetry": 0.83, "Vzz_axis": "at 33° to its shortest bond (to O)", "isotope": "39K", "quadrupole_coupling_size_MHz": 1.0, "highest_NQR_line_MHz": 0.555}, "K2": {"Vzz_1e21_V_per_m2": 1.18, "asymmetry": 0.6, "Vzz_axis": "towards a neighbouring O", "isotope": "39K", "quadrupole_coupling_size_MHz": 1.72, "highest_NQR_line_MHz": 0.912}, "H1": {"Vzz_1e21_V_per_m2": 1.78, "asymmetry": 0.18, "isotope": "2H", "quadrupole_coupling_size_MHz": 0.123, "highest_NQR_line_MHz": 0.098}, "H2": {"Vzz_1e21_V_per_m2": 2.64, "asymmetry": 0.05, "isotope": "2H", "quadrupole_coupling_size_MHz": 0.182, "highest_NQR_line_MHz": 0.139}, "H3": {"Vzz_1e21_V_per_m2": 2.65, "asymmetry": 0.01, "isotope": "2H", "quadrupole_coupling_size_MHz": 0.183, "highest_NQR_line_MHz": 0.138}, "C1": {"Vzz_1e21_V_per_m2": 3.95, "asymmetry": 0.31}, "C2": {"Vzz_1e21_V_per_m2": 0.62, "asymmetry": 0.41}, "P": {"Vzz_1e21_V_per_m2": 4.08, "asymmetry": 0.82}, "O1": {"Vzz_1e21_V_per_m2": -11.2, "asymmetry": 0.83, "isotope": "17O", "quadrupole_coupling_size_MHz": 6.95, "highest_NQR_line_MHz": 1.89}, "O2": {"Vzz_1e21_V_per_m2": 10.0, "asymmetry": 0.8, "isotope": "17O", "quadrupole_coupling_size_MHz": 6.2, "highest_NQR_line_MHz": 1.69}, "O3": {"Vzz_1e21_V_per_m2": -13.6, "asymmetry": 0.42, "isotope": "17O", "quadrupole_coupling_size_MHz": 8.42, "highest_NQR_line_MHz": 2.45}, "O4": {"Vzz_1e21_V_per_m2": 7.14, "asymmetry": 0.03, "isotope": "17O", "quadrupole_coupling_size_MHz": 4.42, "highest_NQR_line_MHz": 1.32}, "O5": {"Vzz_1e21_V_per_m2": 7.21, "asymmetry": 0.08, "isotope": "17O", "quadrupole_coupling_size_MHz": 4.46, "highest_NQR_line_MHz": 1.34}}}, "structure": {"cell": {"a": 9.189, "b": 10.071, "c": 6.793, "beta": 96.65}, "sites": [["K", "4e", 0.0569, 0.2283, 0.0384], ["K", "4e", 0.4382, 0.202, 0.0331], ["H", "4e", 0.045, 0.5255, 0.7628], ["H", "4e", 0.2978, 0.6902, 0.1051], ["H", "4e", 0.4142, 0.5461, 0.1501], ["C", "4e", 0.1919, 0.5158, 0.2027], ["C", "4e", 0.3052, 0.5821, 0.0925], ["P", "4e", 0.2824, 0.5372, 0.8299], ["O", "4e", 0.069, 0.575, 0.2017], ["O", "4e", 0.1258, 0.5946, 0.7454], ["O", "4e", 0.2194, 0.0952, 0.7814], ["O", "4e", 0.2785, 0.1124, 0.3147], ["O", "4e", 0.3988, 0.609, 0.733]], "relaxed_in": "r²SCAN+rVV10", "starting_structure": "a measured one from the Crystallography Open Database"}, "ground_state": {"method": "r²SCAN+rVV10", "program": "dft", "energy_above_hull_meV_per_atom": 105, "magnetic_order": "none"}, "notes_on_the_results": {"notes": ["Where the asymmetry is near 1, Vzz's sign and axis say little."]}, "run_times": {"this_property": ["r²SCAN+rVV10 single point with electric field gradients (52 atoms, 72 k-points): 24 s on 16 vCPUs (AMD EPYC)."]}}